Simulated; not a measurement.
{"formula": "TlWSbO6", "space_group": "Ima2", "property": "relaxed structure and formation energy", "method": {"name": "r²SCAN", "program": "our DFT code", "known_error": "On oxides and halides in our tests, it missed measured formation enthalpies by 0.07 eV per atom and volumes by 1% on average. Its competing phases and elements may have used any of our builds. Put on one zero, their energies agreed within 0.13 meV per atom in nine of ten, but about one magnetic run in fifty ended in another state."}, "notes": ["The values with spin–orbit coupling rest on a further run, with no atom moved. All the others leave it out. In our tests on six compounds, our DFT code and VASP differed by 0.01 eV per atom on average in the coupling's effect on the formation energy.", "The hull is built from a list of measured and predicted phases of these elements, in the same method. Most of those were relaxed by a learned potential and then loosely by DFT, which in a few left the potential's cell as it was.", "In our tests the cohesive energies of 22 transition metals missed by 0.4 eV per atom on average, and a compound carries its elements' errors in proportion.", "Without spin–orbit coupling, which lowers free atoms of Tl, Pb, Bi and Po, the cohesive energy is too high.", "A label such as O1 counts that element's sites, in the structure's order.", "Our list of phases has no other structure of this formula, so none was compared.", "The relaxed crystal is itself among the listed phases, one from the Materials Project.", "In a wide-gap oxide of Ti, V, Nb, Ta, Mo or W, the gap in r²SCAN is typically 0 to 15% below the measured edge of absorption, by our tests."], "structure": {"cell": {"a": 7.205, "b": 10.137, "c": 7.501}, "sites": [["Tl", "4b", 0.25, 0.1474, 0], ["W", "4b", 0.25, 0.7382, 0.1857], ["Sb", "4a", 0, 0, 0.4045], ["O", "4b", 0.25, 0.0767, 0.397], ["O", "4b", 0.25, 0.6831, 0.4088], ["O", "8c", 0.0643, 0.6289, 0.716], ["O", "8c", 0.0637, 0.6279, 0.0922]], "relaxed_in": "r²SCAN", "before_relaxation": {"source": "a calculated one from the Materials Project", "space_group": "Ima2", "cell": {"a": 7.312, "b": 10.465, "c": 7.418}, "sites": [["Tl", "4b", 0.25, 0.1522, 0], ["W", "4b", 0.25, 0.7481, 0.1968], ["Sb", "4a", 0, 0, 0.4444], ["O", "4b", 0.25, 0.0751, 0.4408], ["O", "4b", 0.25, 0.6919, 0.4439], ["O", "8c", 0.0612, 0.6269, 0.7506], ["O", "8c", 0.0608, 0.6281, 0.135]]}}, "values": {"formation_energy_eV_per_atom": -1.835, "energy_above_hull_meV_per_atom": 0, "cohesive_energy_eV_per_atom": 5.13, "band_gap_eV": 3.36, "gap_is_direct": false, "least_direct_gap_eV": 3.6, "density_g_per_cm3": 7.35, "volume_Å3_per_atom": 15.22, "magnetic_order": "none", "formation_energy_with_spin_orbit_eV_per_atom": -1.803, "band_gap_with_spin_orbit_eV": 3.35, "least_direct_gap_with_spin_orbit_eV": 3.53, "dimensions_of_bonding": 3, "is_polar": true, "nearest_neighbours_Å": {"W–O": 1.76, "Sb–O": 1.96, "Tl–O": 2.79}, "neighbours": {"Tl": "6 O at 2.79 to 3.28 Å [3 more O at 3.42 to 3.50 Å]", "W": "6 O (5 at 1.76 to 1.91 and 1 at 2.22 Å) [WO₆ octahedron, uneven bonds, angles 82 to 100°]", "Sb": "6 O (2 at 1.96, 2 at 1.97 and 2 at 1.98 Å) [SbO₆ octahedron, angles 86 to 94°]", "O1": "2 Sb at 1.96 Å (133° apart) and 2 Tl at 2.90 and 3.06 Å", "O2": "2 W at 1.76 and 2.22 Å (141° apart)", "O3": "1 W at 1.91 Å, 1 Sb at 1.98 Å (W–O–Sb 136°) and 1 Tl at 2.79 Å", "O4": "1 W at 1.88 Å, 1 Sb at 1.97 Å (W–O–Sb 145°) and 1 Tl at 3.28 Å"}, "shortest_distances_of_other_pairs_Å": {"Sb–Sb": 3.6, "W–Sb": 3.6, "W–W": 3.76, "Tl–Sb": 3.83}, "lowest_mixture_of_other_formulas": [{"formula": "TlSbO3", "space_group": "R-3", "share_of_atoms": 0.556, "formation_energy_eV_per_atom": -1.397, "structure_is_from": "the Materials Project"}, {"formula": "WO3", "space_group": "Pbcn", "share_of_atoms": 0.444, "formation_energy_eV_per_atom": -2.313, "structure_is_from": "the Materials Project"}], "energy_above_that_mixture_meV_per_atom": -32}, "notes_on_the_results": {"notes": ["DFT reaches this structure both by itself and after a learned potential has taken the relaxation's first steps. No distortion of lower symmetry was looked for, except any that an order of spins or orbitals brings, so the crystal may be unstable against one.", "Through its 6 O, Tl shares edges with 2 W and 4 Sb, and corners with 2 Tl (Tl–O–Tl 92°). Through its 6 O, W shares edges with 2 Tl, and corners with 2 W (W–O–W 141°) and 4 Sb. Through its 6 O, Sb shares edges with 4 Tl, and corners with 4 W and 2 Sb (Sb–O–Sb 133°).", "The formation energy is relative to hcp Tl, bcc W, rhombohedral Sb and O₂ molecules.", "No moments survive from a start with parallel spins.", "The band gap is indirect, from a point near k = (0.23, 1, 0) to Γ. The least direct gap lies at a point near k = (0.46, 0.56, 0.13). Here k is in the reciprocal axes of the conventional cell."]}, "run_times": {"relaxation_and_ground_state": ["Our DFT code, r²SCAN single point, 3 runs (18 atoms): from 10 s to 41 s (both of those: 45 k-points, spin-polarised) on 4 vCPUs, summing to 65 s.", "Our DFT code, r²SCAN relaxation, 4 runs (18 atoms): from 11 s (3×3×3 k-mesh, 5 steps) to 76 s (45 k-points, 9 steps) on 4 vCPUs, summing to 2.6 min.", "Our DFT code, r²SCAN single point with band energies, 3 runs (18 atoms, 45 k-points): from 10 s (bands at 9 k-points) to 30 s (bands at 55 k-points) on 4 vCPUs, summing to 54 s.", "Our DFT code, r²SCAN+SOC single point with band energies (18 atoms, 3×3×3 k-mesh, bands at 11 k-points): 29 s on 4 vCPUs (AMD EPYC 9R45).", "Together these used 20 vCPU-minutes."]}}